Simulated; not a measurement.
{"formula": "AsSe2", "space_group": "C2", "property": "point defect", "of": {"defect": "Br on Se's site", "site": ["Se", "4c", 0.168, 0.7924, 0.8515]}, "method": {"name": "r²SCAN+rVV10 supercell at one k-point, searched from several starting structures in PBEsol, corrected for its size, and set against HSE06's band edges", "program": "VASP 6.6.1, with our DFT code for the band edges and the permittivity, and pydefect 0.10.1 for the correction", "known_error": "Twenty donors' levels were 0.15 eV from measured ones on average, but the seven deeper than 0.1 eV were 0.4 off and the worst 1.4; formation energies were 0.5 eV off for Schottky and Frenkel pairs, nearly all in halides, and a like calculation of neutral oxygen vacancies was 0.8 eV off."}, "notes": ["Br₂ is taken as no richer than at 1000 K and 1 bar, and all else is at 0 K.", "Only the nearest neighbours are listed, so longer bonds may be left out.", "The remaining notes are on the crystal's structure and ground state.", "The gap in r²SCAN+rVV10 is typically 20 to 30% too narrow, by our tests."], "caution": "Some of these results are doubtful; see the notes after them.", "structure": {"cell": {"a": 15.449, "b": 4.167, "c": 11.925, "beta": 124.1}, "sites": [["As", "4c", 0.1322, 0, 0.4403], ["As", "4c", 0.1841, 0.9133, 0.059], ["Se", "4c", 0.0333, 0.2789, 0.932], ["Se", "4c", 0.0916, 0.3678, 0.5662], ["Se", "4c", 0.168, 0.7924, 0.8515], ["Se", "4c", 0.2039, 0.3793, 0.3512]], "relaxed_in": "r²SCAN+rVV10", "starting_structure": "a calculated one from the Alexandria database"}, "values": {"host_band_gap_eV": 1.77, "stable_charges": [1, 0, -1], "transition_levels": [{"charges": "+1/0", "above_valence_band_eV": 0.99, "below_conduction_band_eV": 0.78}, {"charges": "0/-1", "above_valence_band_eV": 1.35, "below_conduction_band_eV": 0.42}], "formation_energy_with_fermi_level_at_valence_band_top_eV": {"+1": 0.45, "0": 1.44, "-1": 2.79}, "formation_energy_with_fermi_level_in_mid_gap_eV": 1.34, "growth_for_these_energies": {"favours_the_defect": "most", "chemical_potentials_from_elements_at_0_K_eV": {"Br": -1.08, "Se": 0.0}, "in_equilibrium_with": ["the phases into which the crystal would decompose, in its place", "Br₂ gas at 1000 K and 1 bar", "solid As₂Se₃ from the Materials Project"]}, "unpaired_electrons": {"+1": 0, "0": 1, "-1": 0}, "capture_of_a_carrier": {"charge_before": 0, "captures": "hole", "zero_phonon_line_eV": 0.99, "relaxation_energy_eV": 0.65, "mean_phonon_energy_meV": 11, "huang_rhys_factor": 58.0, "classical_barrier_to_nonradiative_capture_eV": 0.04, "emission_peak_if_radiative_eV": null, "emission_width_at_300_K_eV": null}}, "ground_state": {"method": "r²SCAN+rVV10", "program": "our DFT code", "energy_above_hull_meV_per_atom": 15, "magnetic_order": "none"}, "notes_on_the_results": {"notes": ["Charges from +1 to −1 were calculated, in a supercell of 48 atoms whose images lie 9.9 Å apart. There, at one mean-value k-point, away from Γ, VASP relaxed eleven defect structures with PBEsol, and then, with r²SCAN+rVV10, the best at each charge that the defect held. A relaxation stops, often at its first step in the second functional, once it is predicted to gain under 4 meV more in the first or 8 meV in the second, and that gain is counted. One that runs out of steps may have up to 50 meV left. The size correction (after Kumagai and Oba) uses a static permittivity of 7.4 to 18.3 by axis. Of three sites it is on the one that is lowest at a charge of +1, by 0.09 and 0.25 eV in PBEsol. Its other charges were started only there, and on another site its levels may differ. Of the four sites that Se has, only three were calculated.", "Aligned by the mean electrostatic potential, HSE06's valence-band top lies 0.21 eV below r²SCAN+rVV10's, and its conduction-band bottom 0.29 eV above r²SCAN+rVV10's, whose gap is 1.27 eV with the supercell's settings. Unless it is said below, a deep level stays put while those edges move, so its depth changes by that edge's shift.", "At a charge of +1, it has 1 As at 2.41 Å, where Se had 2 As at 2.40 to 2.47 Å (of which 1 As is now 3.33 Å away), and one As atom has moved 0.8 Å away from the defect's site. At a charge of 0, with one unpaired electron and 79% of the atoms' spin on two Se, it has 1 As at 2.40 Å, where Se had 2 As at 2.40 to 2.47 Å (of which 1 As is now 3.47 Å away), and one As atom has moved 0.9 Å away from the defect's site. At a charge of −1, it has 2 As at 2.64 to 3.08 Å, where Se had 2 As at 2.40 to 2.47 Å, and lies 0.3 Å off the site.", "These energies put the crystal 15 meV per atom above its competing phases of other formulas, which is within the functional's error, so it is taken as level with them, which narrows the chemical potentials' range or fixes them.", "At a charge of 0 the defect can capture a hole from the valence-band top, which frees 0.99 eV. The atoms then move, by 6.1 amu^½ Å in mass-weighted distance, and give 0.65 eV to phonons, so the emission peaks at 0.33 eV. Of that relaxation, 0.03 eV is the correction for the cell's size, mostly for the ions' polarisation beyond it. The motion and its forces are only those within the cell. By the forces that set off that motion, the phonons' mean energy is 11 meV, and so the Huang–Rhys factor is 58. That makes the band 0.20 eV wide at half its height in the cold, and 0.44 eV at 300 K. The two states' parabolas cross 0.04 eV up, which is the classical barrier to capture without light. Any error in HSE06's gap passes into these energies. Stiff modes rule the phonons' mean energy, so the Huang–Rhys factor is a lower bound. By these energies so much of what the capture frees goes to phonons that it would hardly give light, so its peak and width are only for information. In our tests in GaN, this method's emission peaks were 0.15 to 0.9 eV too low."]}, "run_times": {"this_property": ["Our DFT code, r²SCAN single point, 2 runs (12 atoms): 17 s (36 k-points) and 41 s (120 k-points) on 4 vCPUs (AMD EPYC).", "Our DFT code, r²SCAN single point with band energies (12 atoms, 36 k-points, bands at 84 k-points): 17 s on 16 vCPUs (AMD EPYC).", "Our DFT code, r²SCAN single point with band energies, 4 runs (12 atoms): from 14 s (36 k-points, bands at 15 k-points) to 25 s (81 k-points, bands at 4 k-points) on 4 vCPUs (AMD EPYC), summing to 78 s.", "Our DFT code, HSE06 single point with band energies (12 atoms, 54 k-points, bands at 6 k-points): 4.5 min on 16 vCPUs (AMD EPYC).", "Our DFT code, r²SCAN DFPT Γ-point phonons, permittivity and Born charges with their ground state (12 atoms, 80 k-points, further k-points of its own for the field's response): 1.8 min on 16 vCPUs (AMD EPYC).", "pydefect, finite-size charge corrections, 12 runs: 2 to 3 s each on 4 vCPUs (AMD EPYC), summing to 28 s.", "Its runs, timed or not, include those on the perfect crystal, and any on an element, but not those behind its hull of competing phases."]}}